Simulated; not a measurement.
{"formula": "Au7Ga3Sn", "space_group": "C2/m", "property": "Bader charges", "method": {"name": "r²SCAN, with Bader's analysis of the density", "program": "our DFT code", "known_error": "In our tests on over 100 crystals, our DFT code's and VASP's mean charges of an element differed by 0.01 e in the median, and by about 0.3 e at most, in perchlorates, where our DFT code's match a calculation with all the electrons."}, "notes": ["Sites are numbered by element in the order of the structure's list, and are given only where an element's atoms differ by 0.05 e or more.", "A Bader charge is not an oxidation state: in a salt it's usually smaller, and in an alloy it also counts how the atoms share the space.", "Our own script averages the atoms' charges, and gives any maximum of the density on a bond between two like atoms of a non-metal or metalloid to those atoms.", "Electrons between the atoms, as in an electride, count as an atom's unless the density has a maximum there.", "The values leave out spin–orbit coupling."], "values": {"mean_charges_e": {"Au": -0.41, "Ga": 0.72, "Sn": 0.73}, "charges_of_unlike_sites_e": {"Au1": -0.48, "Au2": -0.51, "Au3": -0.35, "Ga1": 0.76, "Ga2": 0.7}, "mean_basin_volumes_Å3": {"Au": 21.4, "Ga": 13.6, "Sn": 21.4}}, "structure": {"cell": {"a": 8.821, "b": 8.11, "c": 6.064, "beta": 101.94}, "sites": [["Au", "2a", 0, 0, 0], ["Au", "4i", 0.2891, 0, 0.7822], ["Au", "8j", 0.2235, 0.3286, 0.7227], ["Ga", "2d", 0, 0.5, 0.5], ["Ga", "4g", 0, 0.3108, 0], ["Sn", "2c", 0, 0, 0.5]], "relaxed_in": "r²SCAN", "starting_structure": "a calculated one from the Alexandria database"}, "ground_state": {"method": "r²SCAN", "program": "our DFT code", "energy_above_hull_meV_per_atom": 109, "magnetic_order": "none"}, "run_times": {"this_property": ["Our DFT code, r²SCAN single point with Bader charges (11 atoms, 420 k-points): 17 s on 16 vCPUs (AMD EPYC)."]}}